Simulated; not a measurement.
{"material": "amorphous Y₀.₉Si₀.₁O₁.₃₃N₀.₁₅ on GaN", "family": "amorphous insulators on GaN and silicon carbide", "design": {"channel": "GaN", "host": "Y", "guest": "Si", "share": 0.1, "nitrogen": 0.1}, "what": "one periodic stack of amorphous Y₀.₉Si₀.₁O₁.₃₃N₀.₁₅ and GaN(0001), with two interfaces", "formula": "Ga120Y39H18N127O65Si4", "method": "Quenched from the melt with the learned potential PET-MAD, and partly relaxed in r²SCAN with the channel's inner planes held. The barriers use this stack's line-up, HSE06 edges for the channel, and dielectric-dependent PBE0 edges for the vibrating glass. The channel is two mirrored halves, whose backs are capped with hydrogen and face each other across a gap.", "check_against_measurements": {"summary": "Barriers for holes were compared with 18 photoemission values from three groups, mostly of simple oxides on GaN. A change of insulator within one group's values was 0.63 eV off, against 1.03 eV for predicting no change, but among the metal oxides alone it was hardly better than predicting no change. Barriers for electrons failed the same check (1.6 eV off, no better than no change), and oxynitrides, the interface's own dipole and the other properties are unchecked.", "properties": {"barrier for holes": {"bar": "missed, with an error in a change of 0.63 eV, where 0.5 was allowed and predicting no change gives 1.03", "least_change_taken_as_resolved": "0.65 eV"}}, "failed": {"barrier for electrons": "an error in a change of 1.63 eV, against a bar of 0.50 and 1.60 for predicting no change"}}, "known_limit": "Against 12 measured cases on GaN and SiC, ten of this method's conduction edges were within about 0.8 eV, as often high as low. MgO's was about 3 eV too low, and that of an oxide of Al and Ti 1.5 eV too high. So a change in the barrier for electrons between insulators was no better than predicting none.", "caveats": ["By our own rule, a cell is partly crystallised if its cations' strongest Bragg peak is over half a perfect crystal's. Glassy ones have 0.15 to 0.4 of it, and some lie between.", "The hybrid's gaps of these glasses can miss those of real films by about 2 eV either way. Silica's is 9.9 eV against a measured 8.9 (Afanas'ev and Stesmans, 2000), and MgO's barriers on GaN are 2.3 eV for holes and 0.1 for electrons, against a measured 1.2 and 2.8 (Supardan and colleagues, 2019)."], "quench_ps": 13.8, "partly_crystallised": false, "strongest_bragg_peak_of_the_cations": 0.378, "barriers_ev": {"electrons": 1.461, "holes": 0.099}, "r2scan_gap_at_one_k_point_ev": 1.317, "largest_force_left_ev_angstrom": 0.054, "structure_from_learned_potential": {"lattice_angstrom": [[9.567, 5.524, 0.0], [-9.567, 5.524, 0.0], [0.0, 0.0, 46.93]], "sites_fractional": [["Ga", 0.9898, 0.4948, 0.6004], ["Ga", 0.1703, 0.8319, 0.5854], ["Ga", 0.9965, 0.0009, 0.5975], ["Ga", 0.1799, 0.3467, 0.6017], ["Ga", 0.3299, 0.672, 0.5983], ["Ga", 0.3231, 0.1615, 0.599], ["Ga", 0.5094, 0.5025, 0.5985], ["Ga", 0.6601, 0.8316, 0.5995], ["Ga", 0.5056, 0.0042, 0.5961], ["Ga", 0.6637, 0.3273, 0.5996], ["Ga", 0.8343, 0.6683, 0.5989], ["Ga", 0.8462, 0.1683, 0.5972], ["N", 0.1577, 0.6582, 0.583], ["N", 0.3362, 0.003, 0.5827], ["N", 0.163, 0.171, 0.5851], ["N", 0.3435, 0.5098, 0.5852], ["N", 0.4975, 0.8338, 0.5837], ["N", 0.4953, 0.3262, 0.5854], ["N", 0.6718, 0.672, 0.5843], ["N", 0.8289, 0.9938, 0.5839], ["N", 0.676, 0.1697, 0.5842], ["N", 0.8274, 0.4982, 0.5853], ["N", 0.0023, 0.8352, 0.5837], ["N", 0.0101, 0.3415, 0.5848], ["Ga", 0.1654, 0.6612, 0.5411], ["Ga", 0.3372, 0.0042, 0.5408], ["Ga", 0.1662, 0.1683, 0.5433], ["Ga", 0.3345, 0.5005, 0.5434], ["Ga", 0.5002, 0.8329, 0.5425], ["Ga", 0.4999, 0.3328, 0.5433], ["Ga", 0.6669, 0.6676, 0.5429], ["Ga", 0.8317, 0.9988, 0.5426], ["Ga", 0.6691, 0.1683, 0.5427], ["Ga", 0.8327, 0.4994, 0.5434], ["Ga", 0.9965, 0.8334, 0.5413], ["Ga", 0.0023, 0.3348, 0.5434], ["N", 0.0, 0.5, 0.5289], ["N", 0.1667, 0.8333, 0.5289], ["N", 0.0, 0.0, 0.5289], ["N", 0.1667, 0.3333, 0.5289], ["N", 0.3333, 0.6667, 0.5289], ["N", 0.3333, 0.1667, 0.5289], ["N", 0.5, 0.5, 0.5289], ["N", 0.6667, 0.8333, 0.5289], ["N", 0.5, 0.0, 0.5289], ["N", 0.6667, 0.3333, 0.5289], ["N", 0.8333, 0.6667, 0.5289], ["N", 0.8333, 0.1667, 0.5289], ["Ga", 0.0, 0.5, 0.4872], ["Ga", 0.1667, 0.8333, 0.4872], ["Ga", 0.0, 0.0, 0.4872], ["Ga", 0.1667, 0.3333, 0.4872], ["Ga", 0.3333, 0.6667, 0.4872], ["Ga", 0.3333, 0.1667, 0.4872], ["Ga", 0.5, 0.5, 0.4872], ["Ga", 0.6667, 0.8333, 0.4872], ["Ga", 0.5, 0.0, 0.4872], ["Ga", 0.6667, 0.3333, 0.4872], ["Ga", 0.8333, 0.6667, 0.4872], ["Ga", 0.8333, 0.1667, 0.4872], ["N", 0.1667, 0.6667, 0.4735], ["N", 0.3333, 1.0, 0.4735], ["N", 0.1667, 0.1667, 0.4735], ["N", 0.3333, 0.5, 0.4735], ["N", 0.5, 0.8333, 0.4735], ["N", 0.5, 0.3333, 0.4735], ["N", 0.6667, 0.6667, 0.4735], ["N", 0.8333, 1.0, 0.4735], ["N", 0.6667, 0.1667, 0.4735], ["N", 0.8333, 0.5, 0.4735], ["N", 0.0, 0.8333, 0.4735], ["N", 1.0, 0.3333, 0.4735], ["Ga", 0.1667, 0.6667, 0.4318], ["Ga", 0.3333, 1.0, 0.4318], ["Ga", 0.1667, 0.1667, 0.4318], ["Ga", 0.3333, 0.5, 0.4318], ["Ga", 0.5, 0.8333, 0.4318], ["Ga", 0.5, 0.3333, 0.4318], ["Ga", 0.6667, 0.6667, 0.4318], ["Ga", 0.8333, 1.0, 0.4318], ["Ga", 0.6667, 0.1667, 0.4318], ["Ga", 0.8333, 0.5, 0.4318], ["Ga", 0.0, 0.8333, 0.4318], ["Ga", 1.0, 0.3333, 0.4318], ["N", 0.0, 0.5, 0.4182], ["N", 0.1667, 0.8333, 0.4182], ["N", 0.0, 0.0, 0.4182], ["N", 0.1667, 0.3333, 0.4182], ["N", 0.3333, 0.6667, 0.4182], ["N", 0.3333, 0.1667, 0.4182], ["N", 0.5, 0.5, 0.4182], ["N", 0.6667, 0.8333, 0.4182], ["N", 0.5, 0.0, 0.4182], ["N", 0.6667, 0.3333, 0.4182], ["N", 0.8333, 0.6667, 0.4182], ["N", 0.8333, 0.1667, 0.4182], ["Ga", 0.0, 0.5, 0.3765], ["Ga", 0.1667, 0.8333, 0.3765], ["Ga", 0.0, 0.0, 0.3765], ["Ga", 0.1667, 0.3333, 0.3765], ["Ga", 0.3333, 0.6667, 0.3765], ["Ga", 0.3333, 0.1667, 0.3765], ["Ga", 0.5, 0.5, 0.3765], ["Ga", 0.6667, 0.8333, 0.3765], ["Ga", 0.5, 0.0, 0.3765], ["Ga", 0.6667, 0.3333, 0.3765], ["Ga", 0.8333, 0.6667, 0.3765], ["Ga", 0.8333, 0.1667, 0.3765], ["N", 0.1667, 0.6667, 0.3629], ["N", 0.3333, 1.0, 0.3629], ["N", 0.1667, 0.1667, 0.3629], ["N", 0.3333, 0.5, 0.3629], ["N", 0.5, 0.8333, 0.3629], ["N", 0.5, 0.3333, 0.3629], ["N", 0.6667, 0.6667, 0.3629], ["N", 0.8333, 1.0, 0.3629], ["N", 0.6667, 0.1667, 0.3629], ["N", 0.8333, 0.5, 0.3629], ["N", 0.0, 0.8333, 0.3629], ["N", 1.0, 0.3333, 0.3629], ["H", 0.3333, 1.0, 0.3411], ["H", 0.1667, 0.1667, 0.3411], ["H", 0.3333, 0.5, 0.3411], ["H", 0.5, 0.8333, 0.3411], ["H", 0.6667, 0.6667, 0.3411], ["H", 0.6667, 0.1667, 0.3411], ["H", 0.8333, 0.5, 0.3411], ["H", 0.0, 0.8333, 0.3411], ["H", 1.0, 0.3333, 0.3411], ["Ga", 0.9991, 0.5052, 0.9995], ["Ga", 0.1716, 0.8293, 0.0014], ["Ga", 0.0062, 0.025, 0.0001], ["Ga", 0.1541, 0.3329, 0.9998], ["Ga", 0.3176, 0.6442, 0.0005], ["Ga", 0.3363, 0.1697, 0.0015], ["Ga", 0.4979, 0.4969, 0.9993], ["Ga", 0.6638, 0.8361, 0.9979], ["Ga", 0.5011, 0.0047, 0.9984], ["Ga", 0.6731, 0.3344, 0.0037], ["Ga", 0.8349, 0.6747, 0.0013], ["Ga", 0.8538, 0.1688, 0.9996], ["N", 0.163, 0.6623, 0.0155], ["N", 0.3357, 0.0017, 0.0139], ["N", 0.1757, 0.1745, 0.0155], ["N", 0.3344, 0.4909, 0.0154], ["N", 0.4904, 0.8268, 0.0101], ["N", 0.505, 0.3346, 0.014], ["N", 0.664, 0.6692, 0.0122], ["N", 0.8271, 0.9938, 0.0147], ["N", 0.6764, 0.1653, 0.0125], ["N", 0.8367, 0.5085, 0.0146], ["N", 0.0052, 0.8453, 0.0109], ["N", 0.997, 0.3431, 0.0149], ["Ga", 0.166, 0.6653, 0.0562], ["Ga", 0.334, 0.0005, 0.0554], ["Ga", 0.1681, 0.168, 0.0561], ["Ga", 0.3334, 0.4983, 0.0559], ["Ga", 0.4986, 0.8322, 0.0539], ["Ga", 0.4998, 0.3339, 0.0556], ["Ga", 0.6655, 0.667, 0.0547], ["Ga", 0.8321, 0.9988, 0.0557], ["Ga", 0.6684, 0.1655, 0.0549], ["Ga", 0.8351, 0.5016, 0.0559], ["Ga", 0.0012, 0.836, 0.0546], ["Ga", 0.9999, 0.3348, 0.0559], ["N", 0.0, 0.5, 0.069], ["N", 0.1667, 0.8333, 0.069], ["N", 0.0, 0.0, 0.069], ["N", 0.1667, 0.3333, 0.069], ["N", 0.3333, 0.6667, 0.069], ["N", 0.3333, 0.1667, 0.069], ["N", 0.5, 0.5, 0.069], ["N", 0.6667, 0.8333, 0.069], ["N", 0.5, 0.0, 0.069], ["N", 0.6667, 0.3333, 0.069], ["N", 0.8333, 0.6667, 0.069], ["N", 0.8333, 0.1667, 0.069], ["Ga", 0.0, 0.5, 0.1107], ["Ga", 0.1667, 0.8333, 0.1107], ["Ga", 0.0, 0.0, 0.1107], ["Ga", 0.1667, 0.3333, 0.1107], ["Ga", 0.3333, 0.6667, 0.1107], ["Ga", 0.3333, 0.1667, 0.1107], ["Ga", 0.5, 0.5, 0.1107], ["Ga", 0.6667, 0.8333, 0.1107], ["Ga", 0.5, 0.0, 0.1107], ["Ga", 0.6667, 0.3333, 0.1107], ["Ga", 0.8333, 0.6667, 0.1107], ["Ga", 0.8333, 0.1667, 0.1107], ["N", 0.1667, 0.6667, 0.1243], ["N", 0.3333, 1.0, 0.1243], ["N", 0.1667, 0.1667, 0.1243], ["N", 0.3333, 0.5, 0.1243], ["N", 0.5, 0.8333, 0.1243], ["N", 0.5, 0.3333, 0.1243], ["N", 0.6667, 0.6667, 0.1243], ["N", 0.8333, 1.0, 0.1243], ["N", 0.6667, 0.1667, 0.1243], ["N", 0.8333, 0.5, 0.1243], ["N", 0.0, 0.8333, 0.1243], ["N", 1.0, 0.3333, 0.1243], ["Ga", 0.1667, 0.6667, 0.166], ["Ga", 0.3333, 1.0, 0.166], ["Ga", 0.1667, 0.1667, 0.166], ["Ga", 0.3333, 0.5, 0.166], ["Ga", 0.5, 0.8333, 0.166], ["Ga", 0.5, 0.3333, 0.166], ["Ga", 0.6667, 0.6667, 0.166], ["Ga", 0.8333, 1.0, 0.166], ["Ga", 0.6667, 0.1667, 0.166], ["Ga", 0.8333, 0.5, 0.166], ["Ga", 0.0, 0.8333, 0.166], ["Ga", 1.0, 0.3333, 0.166], ["N", 0.0, 0.5, 0.1797], ["N", 0.1667, 0.8333, 0.1797], ["N", 0.0, 0.0, 0.1797], ["N", 0.1667, 0.3333, 0.1797], ["N", 0.3333, 0.6667, 0.1797], ["N", 0.3333, 0.1667, 0.1797], ["N", 0.5, 0.5, 0.1797], ["N", 0.6667, 0.8333, 0.1797], ["N", 0.5, 0.0, 0.1797], ["N", 0.6667, 0.3333, 0.1797], ["N", 0.8333, 0.6667, 0.1797], ["N", 0.8333, 0.1667, 0.1797], ["Ga", 0.0, 0.5, 0.2214], ["Ga", 0.1667, 0.8333, 0.2214], ["Ga", 0.0, 0.0, 0.2214], ["Ga", 0.1667, 0.3333, 0.2214], ["Ga", 0.3333, 0.6667, 0.2214], ["Ga", 0.3333, 0.1667, 0.2214], ["Ga", 0.5, 0.5, 0.2214], ["Ga", 0.6667, 0.8333, 0.2214], ["Ga", 0.5, 0.0, 0.2214], ["Ga", 0.6667, 0.3333, 0.2214], ["Ga", 0.8333, 0.6667, 0.2214], ["Ga", 0.8333, 0.1667, 0.2214], ["N", 0.1667, 0.6667, 0.235], ["N", 0.3333, 1.0, 0.235], ["N", 0.1667, 0.1667, 0.235], ["N", 0.3333, 0.5, 0.235], ["N", 0.5, 0.8333, 0.235], ["N", 0.5, 0.3333, 0.235], ["N", 0.6667, 0.6667, 0.235], ["N", 0.8333, 1.0, 0.235], ["N", 0.6667, 0.1667, 0.235], ["N", 0.8333, 0.5, 0.235], ["N", 0.0, 0.8333, 0.235], ["N", 1.0, 0.3333, 0.235], ["H", 0.3333, 1.0, 0.2567], ["H", 0.1667, 0.1667, 0.2567], ["H", 0.3333, 0.5, 0.2567], ["H", 0.5, 0.8333, 0.2567], ["H", 0.6667, 0.6667, 0.2567], ["H", 0.6667, 0.1667, 0.2567], ["H", 0.8333, 0.5, 0.2567], ["H", 0.0, 0.8333, 0.2567], ["H", 1.0, 0.3333, 0.2567], ["O", 0.3576, 0.9666, 0.8425], ["Y", 0.5667, 0.9474, 0.9281], ["Y", 0.2302, 0.9633, 0.9381], ["O", 0.5059, 0.0163, 0.6344], ["Y", 0.6478, 0.6562, 0.9313], ["O", 0.253, 0.6474, 0.8541], ["O", 0.2181, 0.5147, 0.97], ["Y", 0.8192, 0.1911, 0.7896], ["O", 0.2914, 0.7051, 0.6353], ["O", 0.991, 0.9715, 0.6368], ["O", 0.0881, 0.8813, 0.7643], ["O", 0.3148, 0.8451, 0.79], ["Si", 0.9469, 0.885, 0.7751], ["O", 0.8249, 0.705, 0.8586], ["Y", 0.3404, 0.5178, 0.8731], ["N", 0.0115, 0.3221, 0.6922], ["O", 0.9125, 0.5762, 0.7457], ["Y", 0.3377, 0.1683, 0.8681], ["Y", 0.798, 0.5228, 0.7863], ["O", 0.9648, 0.4788, 0.6402], ["O", 0.3159, 0.1632, 0.8129], ["O", 0.1972, 0.7935, 0.9642], ["Y", 0.1745, 0.9213, 0.815], ["Y", 0.1105, 0.1965, 0.8221], ["O", 0.9996, 0.9784, 0.8038], ["O", 0.2319, 0.4266, 0.8006], ["Y", 0.1111, 0.8626, 0.6497], ["Y", 0.8144, 0.2442, 0.6646], ["O", 0.6643, 0.3068, 0.6395], ["O", 0.2722, 0.3196, 0.8545], ["O", 0.5581, 0.5987, 0.8884], ["Y", 0.5225, 0.2446, 0.933], ["Y", 0.0356, 0.4989, 0.8347], ["O", 0.3953, 0.3012, 0.908], ["O", 0.8635, 0.4248, 0.864], ["N", 0.8197, 0.0089, 0.6932], ["Y", 0.3623, 0.6678, 0.7304], ["O", 0.0347, 0.2328, 0.771], ["O", 0.2793, 0.8093, 0.734], ["O", 0.7712, 0.1443, 0.7376], ["O", 0.873, 0.6905, 0.6378], ["Si", 0.8114, 0.5053, 0.949], ["N", 0.9142, 0.2125, 0.8343], ["O", 0.8158, 0.648, 0.961], ["O", 0.2072, 0.4473, 0.9112], ["O", 0.6755, 0.2903, 0.7745], ["O", 0.6683, 0.6417, 0.6932], ["Y", 0.4753, 0.52, 0.7964], ["Y", 0.1743, 0.6105, 0.9336], ["N", 0.2322, 0.381, 0.6416], ["Y", 0.6914, 0.7132, 0.74], ["O", 0.1271, 0.9989, 0.857], ["Y", 0.3263, 0.8428, 0.8802], ["Y", 0.8982, 0.0381, 0.932], ["Y", 0.4657, 0.8482, 0.6625], ["O", 0.0818, 0.0221, 0.921], ["O", 0.5004, 0.3392, 0.6874], ["Y", 0.7401, 0.5029, 0.6643], ["Y", 0.8044, 0.8333, 0.6662], ["O", 0.1329, 0.7791, 0.9054], ["Y", 0.4696, 0.9792, 0.7562], ["Si", 0.1128, 0.4062, 0.7764], ["N", 0.1633, 0.5071, 0.7473], ["Y", 0.1544, 0.5088, 0.6625], ["O", 0.8868, 0.9376, 0.7494], ["Y", 0.1914, 0.9522, 0.7171], ["Y", 0.4567, 0.1448, 0.6633], ["O", 0.4112, 0.114, 0.7364], ["Y", 0.527, 0.2089, 0.8129], ["Y", 0.2725, 0.3381, 0.9395], ["O", 0.8115, 0.7309, 0.781], ["O", 0.0269, 0.6771, 0.8126], ["Y", 0.7028, 0.4805, 0.8653], ["O", 0.9017, 0.1687, 0.6341], ["O", 0.6137, 0.0774, 0.6887], ["O", 0.3326, 0.1755, 0.9614], ["O", 0.5124, 0.6724, 0.8304], ["O", 0.7707, 0.1167, 0.9118], ["O", 0.7671, 0.3811, 0.6989], ["Y", 0.4534, 0.8416, 0.8224], ["O", 0.6298, 0.8188, 0.6389], ["O", 0.7973, 0.8464, 0.9052], ["Y", 0.6802, 0.7846, 0.8621], ["O", 0.408, 0.0436, 0.9076], ["O", 0.5713, 0.885, 0.7258], ["O", 0.007, 0.8359, 0.6875], ["O", 0.7373, 0.4889, 0.9178], ["O", 0.5741, 0.2416, 0.8599], ["Y", 0.7547, 0.1824, 0.8669], ["Y", 0.9914, 0.8466, 0.8866], ["N", 0.0077, 0.1704, 0.972], ["O", 0.3667, 0.6266, 0.6858], ["O", 0.5977, 0.492, 0.7576], ["O", 0.5724, 0.5098, 0.6354], ["O", 0.4818, 0.4928, 0.9593], ["O", 0.2974, 0.9294, 0.6779], ["O", 0.2791, 0.1106, 0.6371], ["O", 0.5938, 0.0387, 0.8003], ["O", 0.6185, 0.4473, 0.8193], ["O", 0.5079, 0.0472, 0.96], ["Si", 0.698, 0.0272, 0.7108], ["O", 0.9577, 0.5109, 0.9573], ["Y", 0.0829, 0.173, 0.6604], ["Y", 0.1156, 0.6812, 0.7675], ["Y", 0.9964, 0.1421, 0.7253], ["O", 0.6908, 0.3625, 0.9645], ["O", 0.3872, 0.7523, 0.9165], ["O", 0.5035, 0.6739, 0.7641], ["Y", 0.5831, 0.3269, 0.73], ["Y", 0.9251, 0.3977, 0.7292], ["N", 0.9762, 0.428, 0.7886], ["Y", 0.4402, 0.4826, 0.6694], ["O", 0.1562, 0.1295, 0.7021], ["O", 0.683, 0.8617, 0.9571], ["O", 0.5759, 0.922, 0.8667]]}, "structure_after_r2scan": {"lattice_angstrom": [[9.567, 5.524, 0.0], [-9.567, 5.524, 0.0], [0.0, 0.0, 46.93]], "sites_fractional": [["Ga", 0.9887, 0.4922, 0.6], ["Ga", 0.1707, 0.8307, 0.5863], ["Ga", 0.9959, 0.9998, 0.5976], ["Ga", 0.1775, 0.3445, 0.6018], ["Ga", 0.3287, 0.6706, 0.5985], ["Ga", 0.323, 0.1603, 0.5989], ["Ga", 0.5076, 0.5013, 0.5987], ["Ga", 0.6593, 0.8302, 0.5997], ["Ga", 0.5049, 0.0029, 0.5966], ["Ga", 0.6627, 0.3268, 0.5997], ["Ga", 0.8336, 0.6665, 0.5991], ["Ga", 0.8437, 0.1666, 0.5972], ["N", 0.1571, 0.6568, 0.5829], ["N", 0.3362, 0.0016, 0.5827], ["N", 0.1625, 0.1693, 0.585], ["N", 0.342, 0.5085, 0.5853], ["N", 0.4969, 0.8327, 0.5839], ["N", 0.4949, 0.326, 0.5854], ["N", 0.671, 0.6704, 0.5845], ["N", 0.8282, 0.9926, 0.5839], ["N", 0.6746, 0.1689, 0.5842], ["N", 0.8267, 0.4971, 0.5851], ["N", 0.0023, 0.8339, 0.5839], ["N", 0.0082, 0.3388, 0.5845], ["Ga", 0.1653, 0.6613, 0.5413], ["Ga", 0.3371, 0.0039, 0.5411], ["Ga", 0.1662, 0.1683, 0.5434], ["Ga", 0.3344, 0.5005, 0.5436], ["Ga", 0.5001, 0.8329, 0.5428], ["Ga", 0.4998, 0.3327, 0.5435], ["Ga", 0.6669, 0.6676, 0.5432], ["Ga", 0.8316, 0.9986, 0.5428], ["Ga", 0.6689, 0.1682, 0.5429], ["Ga", 0.8324, 0.4992, 0.5435], ["Ga", 0.9968, 0.8333, 0.5417], ["Ga", 0.0022, 0.3345, 0.5434], ["N", 0.0, 0.5, 0.5289], ["N", 0.1667, 0.8333, 0.5289], ["N", 0.0, 0.0, 0.5289], ["N", 0.1667, 0.3333, 0.5289], ["N", 0.3333, 0.6667, 0.5289], ["N", 0.3333, 0.1667, 0.5289], ["N", 0.5, 0.5, 0.5289], ["N", 0.6667, 0.8333, 0.5289], ["N", 0.5, 0.0, 0.5289], ["N", 0.6667, 0.3333, 0.5289], ["N", 0.8333, 0.6667, 0.5289], ["N", 0.8333, 0.1667, 0.5289], ["Ga", 0.0, 0.5, 0.4872], ["Ga", 0.1667, 0.8333, 0.4872], ["Ga", 0.0, 0.0, 0.4872], ["Ga", 0.1667, 0.3333, 0.4872], ["Ga", 0.3333, 0.6667, 0.4872], ["Ga", 0.3333, 0.1667, 0.4872], ["Ga", 0.5, 0.5, 0.4872], ["Ga", 0.6667, 0.8333, 0.4872], ["Ga", 0.5, 0.0, 0.4872], ["Ga", 0.6667, 0.3333, 0.4872], ["Ga", 0.8333, 0.6667, 0.4872], ["Ga", 0.8333, 0.1667, 0.4872], ["N", 0.1667, 0.6667, 0.4735], ["N", 0.3333, 1.0, 0.4735], ["N", 0.1667, 0.1667, 0.4735], ["N", 0.3333, 0.5, 0.4735], ["N", 0.5, 0.8333, 0.4735], ["N", 0.5, 0.3333, 0.4735], ["N", 0.6667, 0.6667, 0.4735], ["N", 0.8333, 1.0, 0.4735], ["N", 0.6667, 0.1667, 0.4735], ["N", 0.8333, 0.5, 0.4735], ["N", 0.0, 0.8333, 0.4735], ["N", 1.0, 0.3333, 0.4735], ["Ga", 0.1667, 0.6667, 0.4318], ["Ga", 0.3333, 1.0, 0.4318], ["Ga", 0.1667, 0.1667, 0.4318], ["Ga", 0.3333, 0.5, 0.4318], ["Ga", 0.5, 0.8333, 0.4318], ["Ga", 0.5, 0.3333, 0.4318], ["Ga", 0.6667, 0.6667, 0.4318], ["Ga", 0.8333, 1.0, 0.4318], ["Ga", 0.6667, 0.1667, 0.4318], ["Ga", 0.8333, 0.5, 0.4318], ["Ga", 0.0, 0.8333, 0.4318], ["Ga", 1.0, 0.3333, 0.4318], ["N", 0.0, 0.5, 0.4182], ["N", 0.1667, 0.8333, 0.4182], ["N", 0.0, 0.0, 0.4182], ["N", 0.1667, 0.3333, 0.4182], ["N", 0.3333, 0.6667, 0.4182], ["N", 0.3333, 0.1667, 0.4182], ["N", 0.5, 0.5, 0.4182], ["N", 0.6667, 0.8333, 0.4182], ["N", 0.5, 0.0, 0.4182], ["N", 0.6667, 0.3333, 0.4182], ["N", 0.8333, 0.6667, 0.4182], ["N", 0.8333, 0.1667, 0.4182], ["Ga", 0.0, 0.5, 0.3765], ["Ga", 0.1667, 0.8333, 0.3765], ["Ga", 0.0, 0.0, 0.3765], ["Ga", 0.1667, 0.3333, 0.3765], ["Ga", 0.3333, 0.6667, 0.3765], ["Ga", 0.3333, 0.1667, 0.3765], ["Ga", 0.5, 0.5, 0.3765], ["Ga", 0.6667, 0.8333, 0.3765], ["Ga", 0.5, 0.0, 0.3765], ["Ga", 0.6667, 0.3333, 0.3765], ["Ga", 0.8333, 0.6667, 0.3765], ["Ga", 0.8333, 0.1667, 0.3765], ["N", 0.1667, 0.6667, 0.3629], ["N", 0.3333, 1.0, 0.3629], ["N", 0.1667, 0.1667, 0.3629], ["N", 0.3333, 0.5, 0.3629], ["N", 0.5, 0.8333, 0.3629], ["N", 0.5, 0.3333, 0.3629], ["N", 0.6667, 0.6667, 0.3629], ["N", 0.8333, 1.0, 0.3629], ["N", 0.6667, 0.1667, 0.3629], ["N", 0.8333, 0.5, 0.3629], ["N", 0.0, 0.8333, 0.3629], ["N", 1.0, 0.3333, 0.3629], ["H", 0.3333, 1.0, 0.3411], ["H", 0.1667, 0.1667, 0.3411], ["H", 0.3333, 0.5, 0.3411], ["H", 0.5, 0.8333, 0.3411], ["H", 0.6667, 0.6667, 0.3411], ["H", 0.6667, 0.1667, 0.3411], ["H", 0.8333, 0.5, 0.3411], ["H", 0.0, 0.8333, 0.3411], ["H", 1.0, 0.3333, 0.3411], ["Ga", 0.9981, 0.5044, 0.999], ["Ga", 0.1711, 0.8284, 0.001], ["Ga", 0.0055, 0.0256, 0.9996], ["Ga", 0.1532, 0.334, 0.9991], ["Ga", 0.3166, 0.6437, 0.0001], ["Ga", 0.335, 0.1688, 0.0009], ["Ga", 0.4968, 0.4964, 0.999], ["Ga", 0.6635, 0.8361, 0.9976], ["Ga", 0.5005, 0.004, 0.9978], ["Ga", 0.6719, 0.3338, 0.0034], ["Ga", 0.8338, 0.6737, 0.0009], ["Ga", 0.8533, 0.1685, 0.9991], ["N", 0.1622, 0.6613, 0.0153], ["N", 0.3353, 0.0012, 0.0136], ["N", 0.1751, 0.1752, 0.0152], ["N", 0.3339, 0.4911, 0.0153], ["N", 0.4901, 0.8266, 0.01], ["N", 0.5039, 0.3339, 0.0138], ["N", 0.6635, 0.6689, 0.0121], ["N", 0.8268, 0.994, 0.0146], ["N", 0.6757, 0.1651, 0.0122], ["N", 0.836, 0.5078, 0.0144], ["N", 0.0045, 0.8447, 0.0107], ["N", 0.9963, 0.3425, 0.0148], ["Ga", 0.1658, 0.6651, 0.056], ["Ga", 0.3341, 0.0006, 0.0551], ["Ga", 0.1682, 0.1683, 0.0558], ["Ga", 0.3333, 0.4982, 0.0557], ["Ga", 0.4983, 0.8321, 0.0537], ["Ga", 0.4996, 0.3338, 0.0554], ["Ga", 0.6654, 0.6671, 0.0545], ["Ga", 0.832, 0.9988, 0.0556], ["Ga", 0.6684, 0.1653, 0.0546], ["Ga", 0.835, 0.5015, 0.0557], ["Ga", 0.0011, 0.8361, 0.0543], ["Ga", 0.9998, 0.3349, 0.0557], ["N", 0.0, 0.5, 0.069], ["N", 0.1667, 0.8333, 0.069], ["N", 0.0, 0.0, 0.069], ["N", 0.1667, 0.3333, 0.069], ["N", 0.3333, 0.6667, 0.069], ["N", 0.3333, 0.1667, 0.069], ["N", 0.5, 0.5, 0.069], ["N", 0.6667, 0.8333, 0.069], ["N", 0.5, 0.0, 0.069], ["N", 0.6667, 0.3333, 0.069], ["N", 0.8333, 0.6667, 0.069], ["N", 0.8333, 0.1667, 0.069], ["Ga", 0.0, 0.5, 0.1107], ["Ga", 0.1667, 0.8333, 0.1107], ["Ga", 0.0, 0.0, 0.1107], ["Ga", 0.1667, 0.3333, 0.1107], ["Ga", 0.3333, 0.6667, 0.1107], ["Ga", 0.3333, 0.1667, 0.1107], ["Ga", 0.5, 0.5, 0.1107], ["Ga", 0.6667, 0.8333, 0.1107], ["Ga", 0.5, 0.0, 0.1107], ["Ga", 0.6667, 0.3333, 0.1107], ["Ga", 0.8333, 0.6667, 0.1107], ["Ga", 0.8333, 0.1667, 0.1107], ["N", 0.1667, 0.6667, 0.1243], ["N", 0.3333, 1.0, 0.1243], ["N", 0.1667, 0.1667, 0.1243], ["N", 0.3333, 0.5, 0.1243], ["N", 0.5, 0.8333, 0.1243], ["N", 0.5, 0.3333, 0.1243], ["N", 0.6667, 0.6667, 0.1243], ["N", 0.8333, 1.0, 0.1243], ["N", 0.6667, 0.1667, 0.1243], ["N", 0.8333, 0.5, 0.1243], ["N", 0.0, 0.8333, 0.1243], ["N", 1.0, 0.3333, 0.1243], ["Ga", 0.1667, 0.6667, 0.166], ["Ga", 0.3333, 1.0, 0.166], ["Ga", 0.1667, 0.1667, 0.166], ["Ga", 0.3333, 0.5, 0.166], ["Ga", 0.5, 0.8333, 0.166], ["Ga", 0.5, 0.3333, 0.166], ["Ga", 0.6667, 0.6667, 0.166], ["Ga", 0.8333, 1.0, 0.166], ["Ga", 0.6667, 0.1667, 0.166], ["Ga", 0.8333, 0.5, 0.166], ["Ga", 0.0, 0.8333, 0.166], ["Ga", 1.0, 0.3333, 0.166], ["N", 0.0, 0.5, 0.1797], ["N", 0.1667, 0.8333, 0.1797], ["N", 0.0, 0.0, 0.1797], ["N", 0.1667, 0.3333, 0.1797], ["N", 0.3333, 0.6667, 0.1797], ["N", 0.3333, 0.1667, 0.1797], ["N", 0.5, 0.5, 0.1797], ["N", 0.6667, 0.8333, 0.1797], ["N", 0.5, 0.0, 0.1797], ["N", 0.6667, 0.3333, 0.1797], ["N", 0.8333, 0.6667, 0.1797], ["N", 0.8333, 0.1667, 0.1797], ["Ga", 0.0, 0.5, 0.2214], ["Ga", 0.1667, 0.8333, 0.2214], ["Ga", 0.0, 0.0, 0.2214], ["Ga", 0.1667, 0.3333, 0.2214], ["Ga", 0.3333, 0.6667, 0.2214], ["Ga", 0.3333, 0.1667, 0.2214], ["Ga", 0.5, 0.5, 0.2214], ["Ga", 0.6667, 0.8333, 0.2214], ["Ga", 0.5, 0.0, 0.2214], ["Ga", 0.6667, 0.3333, 0.2214], ["Ga", 0.8333, 0.6667, 0.2214], ["Ga", 0.8333, 0.1667, 0.2214], ["N", 0.1667, 0.6667, 0.235], ["N", 0.3333, 1.0, 0.235], ["N", 0.1667, 0.1667, 0.235], ["N", 0.3333, 0.5, 0.235], ["N", 0.5, 0.8333, 0.235], ["N", 0.5, 0.3333, 0.235], ["N", 0.6667, 0.6667, 0.235], ["N", 0.8333, 1.0, 0.235], ["N", 0.6667, 0.1667, 0.235], ["N", 0.8333, 0.5, 0.235], ["N", 0.0, 0.8333, 0.235], ["N", 1.0, 0.3333, 0.235], ["H", 0.3333, 1.0, 0.2567], ["H", 0.1667, 0.1667, 0.2567], ["H", 0.3333, 0.5, 0.2567], ["H", 0.5, 0.8333, 0.2567], ["H", 0.6667, 0.6667, 0.2567], ["H", 0.6667, 0.1667, 0.2567], ["H", 0.8333, 0.5, 0.2567], ["H", 0.0, 0.8333, 0.2567], ["H", 1.0, 0.3333, 0.2567], ["O", 0.3569, 0.9631, 0.8416], ["Y", 0.564, 0.9453, 0.9265], ["Y", 0.2271, 0.9587, 0.9374], ["O", 0.5067, 0.0155, 0.6349], ["Y", 0.6434, 0.6538, 0.931], ["O", 0.2474, 0.644, 0.8536], ["O", 0.215, 0.5121, 0.9698], ["Y", 0.8155, 0.1886, 0.7894], ["O", 0.2898, 0.7057, 0.6351], ["O", 0.9887, 0.972, 0.6367], ["O", 0.0859, 0.8777, 0.7637], ["O", 0.3132, 0.8452, 0.7891], ["Si", 0.9458, 0.883, 0.7745], ["O", 0.8179, 0.7006, 0.8587], ["Y", 0.3369, 0.5151, 0.8718], ["N", 0.0069, 0.3229, 0.6919], ["O", 0.9105, 0.5761, 0.7455], ["Y", 0.3332, 0.1631, 0.8675], ["Y", 0.7961, 0.5235, 0.7863], ["O", 0.964, 0.4748, 0.6394], ["O", 0.3129, 0.16, 0.8129], ["O", 0.1936, 0.7904, 0.9639], ["Y", 0.172, 0.9177, 0.8144], ["Y", 0.1053, 0.1931, 0.8216], ["O", 0.0004, 0.9767, 0.8031], ["O", 0.2266, 0.4254, 0.8013], ["Y", 0.1093, 0.8645, 0.65], ["Y", 0.8089, 0.2447, 0.6647], ["O", 0.6604, 0.3074, 0.6394], ["O", 0.2668, 0.3142, 0.8542], ["O", 0.5525, 0.5947, 0.8884], ["Y", 0.5194, 0.2403, 0.9324], ["Y", 0.0321, 0.4981, 0.8342], ["O", 0.3918, 0.2965, 0.9076], ["O", 0.8547, 0.4205, 0.862], ["N", 0.8237, 0.0126, 0.6923], ["Y", 0.3585, 0.6614, 0.7305], ["O", 0.0318, 0.2293, 0.7719], ["O", 0.2795, 0.8054, 0.7332], ["O", 0.7691, 0.1394, 0.7374], ["O", 0.8684, 0.6875, 0.638], ["Si", 0.8072, 0.5025, 0.9487], ["N", 0.9063, 0.2036, 0.8341], ["O", 0.8116, 0.6452, 0.9607], ["O", 0.2056, 0.4461, 0.9105], ["O", 0.6743, 0.2915, 0.7736], ["O", 0.6638, 0.6415, 0.6935], ["Y", 0.4707, 0.5177, 0.7968], ["Y", 0.1714, 0.6076, 0.933], ["N", 0.2233, 0.3773, 0.6416], ["Y", 0.6858, 0.7155, 0.7404], ["O", 0.1245, 0.9882, 0.8572], ["Y", 0.3225, 0.8392, 0.8795], ["Y", 0.8944, 0.0354, 0.9317], ["Y", 0.4645, 0.8455, 0.6629], ["O", 0.0748, 0.0125, 0.921], ["O", 0.4981, 0.3381, 0.6874], ["Y", 0.7299, 0.5011, 0.6652], ["Y", 0.8023, 0.8321, 0.6666], ["O", 0.1294, 0.7739, 0.9052], ["Y", 0.4698, 0.9749, 0.7551], ["Si", 0.1085, 0.4032, 0.7768], ["N", 0.1606, 0.5003, 0.7471], ["Y", 0.1491, 0.508, 0.6629], ["O", 0.8867, 0.9367, 0.7487], ["Y", 0.1888, 0.9512, 0.7173], ["Y", 0.4545, 0.1413, 0.6641], ["O", 0.4095, 0.1106, 0.7361], ["Y", 0.5236, 0.2065, 0.8122], ["Y", 0.2707, 0.3369, 0.9387], ["O", 0.8088, 0.7305, 0.7805], ["O", 0.025, 0.6756, 0.8119], ["Y", 0.6941, 0.476, 0.8649], ["O", 0.8932, 0.1664, 0.6342], ["O", 0.6099, 0.0716, 0.6892], ["O", 0.3298, 0.1726, 0.9609], ["O", 0.5056, 0.6674, 0.8313], ["O", 0.7688, 0.1146, 0.9111], ["O", 0.7606, 0.3781, 0.6991], ["Y", 0.4504, 0.8401, 0.8215], ["O", 0.6284, 0.8177, 0.6389], ["O", 0.7911, 0.8434, 0.905], ["Y", 0.6747, 0.7822, 0.8624], ["O", 0.4054, 0.0399, 0.907], ["O", 0.5754, 0.8773, 0.725], ["O", 0.0047, 0.836, 0.6875], ["O", 0.7348, 0.486, 0.9173], ["O", 0.5678, 0.2378, 0.859], ["Y", 0.7504, 0.1803, 0.8666], ["Y", 0.9851, 0.8392, 0.8866], ["N", 0.0065, 0.1697, 0.9714], ["O", 0.3628, 0.6242, 0.6856], ["O", 0.5914, 0.493, 0.7575], ["O", 0.5634, 0.5078, 0.6359], ["O", 0.4785, 0.4911, 0.9592], ["O", 0.2938, 0.9276, 0.6779], ["O", 0.2812, 0.1065, 0.6366], ["O", 0.59, 0.0367, 0.7991], ["O", 0.6135, 0.4443, 0.8188], ["O", 0.5066, 0.0439, 0.9593], ["Si", 0.6991, 0.0235, 0.7105], ["O", 0.9536, 0.5079, 0.9568], ["Y", 0.0697, 0.1713, 0.6612], ["Y", 0.1145, 0.6783, 0.7671], ["Y", 0.9968, 0.1445, 0.7258], ["O", 0.6863, 0.36, 0.9642], ["O", 0.383, 0.75, 0.9163], ["O", 0.4983, 0.6761, 0.7656], ["Y", 0.5781, 0.3264, 0.7307], ["Y", 0.9181, 0.3944, 0.7295], ["N", 0.9713, 0.4254, 0.788], ["Y", 0.4295, 0.4753, 0.6699], ["O", 0.1537, 0.1293, 0.7023], ["O", 0.6811, 0.8607, 0.9569], ["O", 0.5692, 0.918, 0.8674]]}, "definitions": "The barrier for holes is the channel's valence edge less the insulator's, and that for electrons is the insulator's conduction edge less the channel's. By our own rule, the glass's valence edge passes over one filled level for every 20 anions, which in oxides usually puts it 0.2 to 0.7 eV under the highest, and with nitrogen can put it further. Its conduction edge passes over up to as many empty levels that are spread over fewer than ten atoms.", "run_times": ["r²SCAN and HSE06 on the channel's crystal (4 atoms): 11 s on 16 vCPUs (Intel Xeon).", "melt, quench and vibrations of the glass with PET-MAD, 6 runs (99 atoms): 2,158 to 2,741 s each on 4 vCPUs (AMD EPYC).", "r²SCAN relaxation of the glass in the DFT code, 6 runs (99 atoms): 175 to 504 s each on 16 vCPUs (AMD EPYC, Intel Xeon).", "levels of the glass in the DFT code, once with HSE06 and twice with dielectric-dependent PBE0, 6 runs (99 atoms): 181 to 263 s each on 16 vCPUs (AMD EPYC).", "melt and quench of the insulator on the channel with PET-MAD, 10 runs (283 atoms): 1,406 to 5,101 s each on 16 vCPUs (AMD EPYC).", "r²SCAN relaxation of the stack in the DFT code, 10 runs (373 atoms): 335 to 812 s each on 16 vCPUs (AMD EPYC, Intel Xeon)."]}